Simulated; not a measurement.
{"formula": "KH3Se2O6", "space_group": "Pbcn", "property": "relaxed structure and ground state", "method": {"name": "rVV10", "program": "VASP 6.6.1", "in_general": "The crystal is relaxed with density functional theory in VASP, a plane-wave PAW code, using rVV10, a nonlocal van der Waals functional, with spin. DFT starts from a learned potential's guess (PET-MAD or PET-OMat) where that lies near the starting structure, and from the starting structure too where the guess goes far. A few collinear magnetic orders are tried wherever a moment survives, and the relaxation keeps the starting symmetry unless such an order lowers it. All this is at 0 K, for perfectly ordered crystals, without zero-point energy, spin–orbit coupling or a Hubbard U. VASP gives the energies, forces and stresses, and our own optimiser moves the atoms and the cell, with the stress corrected for the finite cutoff.", "caveats": ["In the real crystal, the H of each of the shortest hydrogen bonds lies in one of two places at random. Here it lies midway between them."]}, "structure": {"cell": {"a": 15.985, "b": 6.195, "c": 6.327}, "sites": [["K", "4c", 0, 0.1806, 0.25], ["H", "4c", 0, 0.613, 0.25], ["H", "8d", 0.1764, 0.0665, 0.5383], ["Se", "8d", 0.1518, 0.3198, 0.8039], ["O", "8d", 0.065, 0.3979, 0.6469], ["O", "8d", 0.1108, 0.1062, 0.9374], ["O", "8d", 0.2131, 0.186, 0.5993]], "relaxed_in": "rVV10", "starting_structure": "a calculated one from the Materials Project", "before_relaxation": {"space_group": "Pbcn", "cell": {"a": 16.252, "b": 6.403, "c": 6.478}, "sites": [["K", "4c", 0, 0.1886, 0.25], ["H", "4c", 0, 0.6233, 0.25], ["H", "8d", 0.172, 0.0585, 0.531], ["Se", "8d", 0.1502, 0.308, 0.7908], ["O", "8d", 0.0634, 0.3866, 0.6491], ["O", "8d", 0.1112, 0.1091, 0.9328], ["O", "8d", 0.2069, 0.1785, 0.5914]]}}, "values": {"volume_Å3_per_atom": 13.05, "density_g_per_cm3": 3.14, "formation_energy_eV_per_atom": -1.111, "band_gap_eV": 4.16, "least_direct_gap_eV": 4.16, "magnetic_order": "none"}, "notes_on_the_results": {"notes": ["Relaxed KH₃Se₂O₆: space group Pbcn, 48 atoms in the primitive cell, 13.05 Å³ per atom, 3.14 g/cm³", "Neighbours: K has 8 O at 2.69 to 3.03 Å. H1 has 2 O at 1.23 Å (174° apart). H2 has 1 O at 1.02 Å, and faces 1 O at 1.63 Å (O–H···O 174°). Se has 3 O (1 at 1.70, 1 at 1.77 and 1 at 1.82 Å) [SeO₃ trigonal pyramid]. O1 has 1 H at 1.23 Å, 1 Se at 1.77 Å and 2 K at 2.88 and 3.03 Å. O2 has 1 H at 1.63 Å on another atom, 1 Se at 1.70 Å and 2 K at 2.69 and 2.77 Å. O3 has 1 H at 1.02 Å and 1 Se at 1.82 Å. The shortest K–K distance is 3.88 Å.", "The strongest bonds, judged by their lengths, form layers, and the shortest contact between those is Se–O at 2.86 Å.", "Formation energy: −1.111 eV per atom, from bcc K (space group Im-3m), H₂ molecules, trigonal Se (space group P3_121) and O₂ molecules.", "Magnetism: no moments survive from a start with parallel spins.", "Band gap (rVV10): 4.16 eV, direct, at Γ."]}, "run_times": {"this_calculation": ["The learned potential PET-MAD, first guess at the structure, which DFT may not use (48 atoms): 16 s on 4 vCPUs (AMD EPYC).", "VASP, rVV10 single point (48 atoms, 8 k-points, spin-polarised, light settings): 3.0 min on 32 vCPUs (AMD EPYC).", "The learned potential PET-OMat, finite-difference Hessian to precondition DFT's relaxation, 2 runs (48 atoms): 13 to 14 s each on 4 vCPUs (AMD EPYC).", "VASP, rVV10 relaxation, 2 runs (48 atoms): 8.4 min (8 k-points, 5 steps) and 10 min (32 k-points, 3 steps) on 32 vCPUs (AMD EPYC).", "VASP, rVV10 single point with band energies (48 atoms, 18 k-points, bands at 40 k-points): 7.2 min on 32 vCPUs (AMD EPYC).", "Together these used 15 vCPU-hours."]}}